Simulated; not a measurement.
{"property": "adsorption energy", "adsorbate": "hexyne", "adsorbate_name": "3-hexyne", "adsorbate_formula": "C6H10", "surface": "bare Ru(0001)", "series": ["Adsorption of hexyne on the close-packed faces of bare metals, changing the metal", "Adsorption of hexyne on the metals, nitrides and oxides that meet in selective deposition, changing the surface", "Adsorption of hexyne on Ru(0001), changing how the surface is ended"], "definition": "The energy of the slab with one adsorbate, less those of the relaxed clean slab and the free adsorbate, so that a negative one means binding. It has no zero-point, thermal or spin–orbit term.", "method": "Plane-wave PAW DFT in our DFT code, with a dipole correction and Gaussian smearing of 0.2 eV, extrapolated to none. r²SCAN+rVV10 relaxed the slabs at a cutoff of 570 eV with a shifted 2×2 mesh, and their energies are single points with a shifted 3×3 mesh. rev-vdW-DF2 and vdW-DF2 each relaxed the lowest structure and its references again, with no search of its own (so a looser form may be lower in it) and with the slab scaled to its own lattice, at 510 eV (570 for vdW-DF2). VASP 6.6.1 repeated the main single points at 600 eV, from two starts of the spins and with a free moment. Its slabs had real-space projectors, and each of their starts began with a rough run in RPBE. The free adsorbate is in a box, at Γ with 0.01 eV of smearing, relaxed from a conformer that the learned potential OrbMol chose. Our DFT code's cutoffs are the middle of a smooth edge, and its single points have its search for lower electronic states. The slab's runs have no spin.", "slab": "The slab was cut from the bulk crystal, with 4 atomic layers. The lowest 2 are held at the bulk's places. Its cell has 64 Ru, and one adsorbate on one side, which is 0.99 per nm².", "search": "The learned potential PET-MAD with D3 and another learned potential proposed poses from 240 starts and 48 further moves. DFT took a few steps in 8 trials, and went on to relax 3. The search was for the whole molecule, and didn't look for its reactions, whose products may lie much lower. Starts were put in contact, so a barrier may lie between the gas and a structure here.", "known_errors": "Against 16 measured energies of NH₃ and small organic molecules on Cu, Ag, Au and Pt, r²SCAN+rVV10 failed our check. It missed them by 0.22 eV on average (31% of their mean), always binding too strongly, and changes between like cases by 0.22 eV (42%). The other methods' errors in the energies were 11% in rev-vdW-DF2, 34% in vdW-DF2 and 55% in RPBE (4 cases). Against the RPA on its own structures, on Cu, Ru, Mo and TiN, r²SCAN+rVV10 bound molecules more strongly by 0.42 eV on average (44%, in 38 cases), and atoms and radicals by 0.45 eV (12%, in 17). rev-vdW-DF2 did so by 21% and 13%. In 70 random cases, two searches that were at least as thorough as this one differed by over 0.05 eV in five (by up to 1.2 eV, or about 50%), and in a sixth only one of them found a minimum with the molecule whole. So a lower structure is missed in a few per cent or more. In 25 cases, 1.3 to 2 times the area moved the energy by 0.02 eV on average (1%), and 0.19 at most. On ten metallic faces two more held layers moved CO's and O's energies by 0.06 eV on average (2%), and by 0.13 at most.", "adsorption_energy_eV": {"r²SCAN+rVV10": -3.57, "rev-vdW-DF2": -3.23, "vdW-DF2": -1.78, "r²SCAN+rVV10 in VASP": -3.59}, "agreement": "The 3 functionals agree on the sign. They span 1.79 eV, or 50% of r²SCAN+rVV10's value.", "log10_of_the_desorption_rate_per_s": {"about": "Only an estimate, which takes the binding energy for the barrier. Its prefactor of 1e16 per second is assumed, and could be off by two or three powers of ten. Each 0.1 eV of error in the energy is about another, and r²SCAN+rVV10 mostly binds too strongly, so the true rate is probably higher, and may lie outside the range. A reaction may come first.", "150 °C": {"r²SCAN+rVV10": -27, "range_over_the_functionals": [-27, -5]}, "300 °C": {"r²SCAN+rVV10": -15, "range_over_the_functionals": [-15, 0]}}, "in_r²SCAN+rVV10": {"geometry": {"about": "A bond here is a distance within 0.4 Å of the sum of two covalent radii, or 0.3 Å with H.", "binding": "2 of its C are each bonded to 3 Ru of the surface; 1 of its H is bonded to 1 Ru of the surface; 1 of its C is bonded to 1 Ru of the surface.", "bonds_to_the_surface": {"adsorbate C (which had bonds to 2 C) to surface Ru": {"ang": [2.1, 2.13, 2.17, 2.22, 2.22, 2.25], "bond_index_ICOBI": [0.43, 0.4, 0.48, 0.32, 0.34, 0.28]}, "adsorbate H (which had bonds to 1 C) to surface Ru": {"ang": [2.07], "bond_index_ICOBI": [0.06]}, "adsorbate C (which had bonds to 2 C and 2 H) to surface Ru": {"ang": [2.57], "bond_index_ICOBI": [0.06]}}, "height_of_its_lowest_C_over_the_outermost_Ru_ang": 1.46, "its_most_changed_bonds_free_and_adsorbed_ang": {"C–C": [[1.205, 1.423], [1.453, 1.518], [1.453, 1.508], [1.532, 1.523]], "C–H": [[1.095, 1.132], [1.09, 1.095], [1.09, 1.095], [1.09, 1.092]]}, "largest_move_in_the_slab_but_for_H_ang": {"Ru": 0.12}, "shortest_distance_to_its_periodic_images_ang": 5.29}, "parts_of_the_energy_eV": {"straining_the_slab": 0.26, "straining_the_adsorbate": 3.51, "between_its_periodic_images_without_the_slab": 0.01, "joining_the_two_in_those_shapes": -7.35}, "rVV10's_term_within_the_whole_eV": -0.71, "bader_charges_e": {"net_on_the_adsorbate's_atoms": -0.62, "at_its_closest_bonds_before_and_after": {"adsorbate C (which had bonds to 2 C)": [-0.21, -0.43], "adsorbate H (which had bonds to 1 C)": [0.01, -0.02], "adsorbate C (which had bonds to 2 C and 2 H)": [0.15, 0.03], "surface Ru": [-0.06, 0.15]}}, "dipole_of_the_free_adsorbate_debye": 0.13, "work_function_clean_and_covered_eV": [5.15, 4.16], "d_band_centre_of_the_clean_site_from_the_fermi_level_eV": {"Ru": -1.59}, "other_relaxed_structures": [{"binding": "2 of its C are each bonded to 3 Ru of the surface.", "closest_bonds": ["adsorbate C (which had bonds to 2 C) to surface Ru, 2.12 Å", "adsorbate C (which had bonds to 2 C) to surface Ru, 2.15 Å"], "energy_from_the_same_zero_eV": -3.55}], "structure": {"about": "In Å, from the slab's nearest atom, with z along the outward normal.", "cell_ang": [[10.788, 0.0, 0.0], [-5.394, 9.343, 0.0], [0.0, 0.0, 30.0]], "adsorbate": ["C 4.45 0.99 3.30", "C 3.29 1.91 2.90", "C 2.72 1.57 1.53", "C 1.52 0.83 1.39", "C 0.61 0.31 2.47", "C 1.17 -0.83 3.31", "H 4.17 -0.06 3.22", "H 4.75 1.19 4.33", "H 5.31 1.16 2.65", "H 3.63 2.94 2.90", "H 2.48 1.84 3.64", "H 0.28 1.16 3.09", "H -0.37 -0.06 2.04", "H 1.51 -1.65 2.67", "H 0.41 -1.22 3.99", "H 2.03 -0.49 3.90"], "nearest_atoms_of_the_slab": ["Ru 0.00 0.00 0.00", "Ru 2.81 -0.06 -0.01", "Ru 1.37 2.44 0.00", "Ru 4.02 2.32 -0.03", "Ru 1.38 -2.38 -0.09", "Ru 5.44 -0.01 -0.08", "Ru -2.67 0.01 -0.09", "Ru -1.32 -2.33 -0.08", "Ru 6.77 2.34 -0.09", "Ru -1.36 2.37 -0.09", "Ru 2.73 4.71 -0.08", "Ru 1.38 0.79 -2.15", "Ru 4.07 -2.32 -0.08", "Ru 5.41 4.67 -0.08"]}}, "as_the_other_functionals_relaxed_it": {"rev-vdW-DF2": {"lattice_longer_by_percent": 0.5, "binding": "2 of its C are each bonded to 3 Ru of the surface; 1 of its C is bonded to 1 Ru of the surface.", "bond_from_its_C_to_Ru_ang": 2.11}, "vdW-DF2": {"lattice_longer_by_percent": 3.6, "binding": "2 of its C are each bonded to 2 Ru of the surface.", "bond_from_its_C_to_Ru_ang": 2.13}}, "orbital_levels_from_the_vacuum_eV": {"about": "An empty level within 1.2 eV of the vacuum is left out.", "r²SCAN+rVV10": {"free_adsorbate": {"highest_filled": -6.05}}}, "runs_below": "They are those on the slab with its adsorbate, and any that ran out of memory. The references' had like inputs, and are left out with their warnings. The first steps were stopped after six on purpose, which our DFT code can call a failure.", "run_times": ["run in our DFT code that needed more memory: 30 s on 8 vCPUs (AMD EPYC).", "relaxations with a learned potential, and not DFT (80 atoms): 14 s on one shared H100.", "search for poses with the learned potential PET-MAD-S 1.6.0 and D3 (80 atoms): 994 s on 16 vCPUs (AMD EPYC).", "r²SCAN+rVV10 first steps from several poses in our DFT code, 2 runs (80 atoms): 1,310 to 1,395 s each on 8 vCPUs (AMD EPYC).", "r²SCAN+rVV10 relaxation in our DFT code, 3 runs (80 atoms): 280 to 456 s each on 8 vCPUs (AMD EPYC).", "r²SCAN+rVV10 single point in our DFT code, 3 runs (80 atoms): 426 to 1,047 s each on 8 vCPUs (AMD EPYC).", "rev-vdW-DF2 relaxation in our DFT code (80 atoms): 236 s on 8 vCPUs (AMD EPYC).", "rev-vdW-DF2 single point in our DFT code (80 atoms): 130 s on 8 vCPUs (AMD EPYC).", "vdW-DF2 relaxation in our DFT code (80 atoms): 1,465 s on 8 vCPUs (AMD EPYC).", "vdW-DF2 single point in our DFT code (80 atoms): 89 s on 16 vCPUs (Intel Xeon)."]}